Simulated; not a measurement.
{"film": "amorphous In–Zn oxide (In:Zn = 1:5)", "defect": "one H in an oxygen vacancy", "method": "Plane-wave PAW DFT in VASP 6.6.1, with the potentials In_d, Ga_d_GW, Zn, O and H, at 450 eV, in a periodic amorphous cell of about 72 metal atoms, made self-consistent at the one k-point (¼, ¼, ¼). Each run begins with a rough one in PBEsol, which in a charged cell gives a BRMIX warning, as it starts from neutral atoms. Every run is a single point at a structure that r²SCAN relaxed in our DFT code, in a cell that a learned potential had quenched. A defect's structure is a minimum from a search about one site. It needn't be the lowest there, nor its charge the stable one. The cell has one defect for about 100 O, and a uniform background cancels any charge. Its O are matched to the perfect film's by the least movement, which also names any vacant site, and a distance from the defect is from the nearest of that site and its H. r²SCAN and LAK are meta-GGAs, and HSE06 is a screened hybrid. A quadrupole coupling, as NMR sees it, is C_Q = eQV_zz/h, where V_zz is the largest principal value in size of the electric field gradient at the nucleus, with the atoms at rest and no spin. η is that tensor's asymmetry, from 0 to 1, and near 1 the sign of C_Q means little. Q is 2.85783 for ²H, −25.58 for ¹⁷O, 772 for ¹¹⁵In, 107 for ⁷¹Ga and 122 for ⁶⁷Zn, in mb (Pyykkö, Mol. Phys. 116, 1328, 2018), the last good to 8%. The cores are frozen, so their polarisation is left out. The atoms described are any H, any hydroxyl's O, the nearest metal to any H on metal and, where electrons are trapped, the nearby metal or pair of metals whose spheres gain most s electrons in r²SCAN. Beside an H, those must also match the metals that hold the electrons in our DFT code. If that leaves no O or no metal, the most changed one is added, which is that within 4 Å whose 1s level the defect moves most, up or down. In, Ga and Zn count as bonded to O within 2.65, 2.35 and 2.5 Å, and to H within 2.45, 2.2 and 2.25, and H to O within 1.3.", "film's_making": "The film is modelled by 6 cubic, periodic and stoichiometric cells of 150 atoms, with no surface and no hydrogen of their own. A learned potential cooled each from a melt, at 30 K/ps from 1,900 to 700 K, at no pressure. Most compositions were cooled more slowly, but those like this one then tend to crystallise. 2 more of this film's cells were dropped for beginning to crystallise. r²SCAN relaxed the cells to zero pressure, though a cube keeps a shear stress of about 1 GPa, and aged them: it put a vacancy (neutral, and +2) or a proton at each O, or a hydride beside each metal atom, relaxed, undid that and relaxed again, and kept any form that was over 0.04 eV lower with no O–O or metal–metal bond. A wider search can still find lower ones. A sputtered or ALD film isn't made so, and its structure may differ.", "known_errors": "Against PySCF's r²SCAN with all electrons in 11 small molecules, the gradients at In, Ga and Zn were on average 10 to 12% too small with the usual potentials, and 2 to 4% with semicore ones, which free the next s and p shells. With either they were about 4% too small at O, and 3% too large at H. In four cells of amorphous InGaZnO₄, semicore potentials raised In's by 10%, Ga's by 9% and Zn's by 4%. No value here is corrected for that. In five defects' cells with the usual potentials, a cutoff of 600 eV or four k-points moved an element's in r²SCAN by under 1% on average. No larger cell was tried, and no second code has repeated a film.", "lab_check": "Against seven measured couplings of Zn, Ga and O in crystalline oxides and hydroxides, r²SCAN's median miss was 20%, which misses our bar of 15%, LAK's 20% and HSE06's 18%. r²SCAN's were 20 to 26% too small at three Ga, 43% at the one Zn, and up to 17% too large at three O. With semicore potentials, which we tried afterwards, its median miss was 18%. We found none at In or H, or in a film.", "series": "Quadrupole couplings: single H atoms in oxygen vacancies in amorphous In–Zn oxide (In:Zn = 1:5)", "cell": {"name": "cell 5, site 147", "atoms_with_no_defect": "In12 Zn60 O78", "side_Å": 12.18, "film's_density_g/cm³": 5.92}, "charge": "+1", "hydrogen_is": "H on metal", "metals_about_the_vacant_site_in_the_perfect_film": "In2Zn2", "atoms_within_4_Å_of_the_defect_or_described_below,_by_their_numbers_in_this_cell,_xyz_in_Å": "the vacant site: 0.19 0.24 0.23; H 149: 0.00 0.00 0.00; Zn 57: -0.31 0.48 -1.57; In 11: -1.24 -0.50 1.75; In 3: 2.00 -1.25 0.75; O 120: 0.75 -0.82 2.34; Zn 70: -0.12 2.96 0.08; O 85: 1.78 2.52 0.62; O 91: -1.74 -2.21 0.51; O 77: -2.31 0.26 -1.77; O 86: 1.08 -0.28 -2.73; O 112: -0.37 2.42 -1.72; O 141: 1.33 -2.65 -0.66; O 105: -2.68 0.88 1.28; Zn 43: -2.51 -1.59 -1.29; O 123: 3.34 -0.34 -0.50; Zn 24: 0.75 -2.22 -2.68; Zn 39: -3.27 1.36 -0.48; O 146: -0.75 3.30 1.94; In 0: 3.33 1.88 -0.59; In 1: -0.39 -3.67 -0.20; Zn 38: 1.20 3.06 2.41; Zn 65: 0.77 0.31 3.95; O 99: -1.19 -2.57 -2.50; O 143: -1.20 0.66 3.79", "nuclei": [{"nucleus": "²H of atom 149", "is": "an H on metal", "neighbours_(and_how_many_O_each_metal_has)": "Zn at 1.68 Å (3 O), In at 2.21 Å (5 O); nearest O at 2.59 and 2.86 Å", "C_Q_MHz": {"r²SCAN": 0.049, "LAK": 0.051, "HSE06": 0.051}, "η": {"r²SCAN": 0.31, "LAK": 0.31, "HSE06": 0.31}}, {"nucleus": "¹⁷O of atom 120", "is": "the most changed O within 4 Å", "neighbours_(and_how_many_O_each_metal_has)": "Zn at 1.97 Å (4 O), In at 2.06 Å (4 O), In at 2.10 Å (5 O)", "from_the_defect_Å": 2.43, "in_the_perfect_film": "Zn at 1.96 Å (4 O), In at 2.13 Å (5 O), In at 2.20 Å (6 O), Zn at 2.23 Å (5 O)", "moved_from_there_Å": 0.3, "in_the_perfect_film_in_r²SCAN": {"C_Q_MHz": 4.24, "η": 0.07}, "C_Q_MHz": {"r²SCAN": 5.4, "LAK": 4.95, "HSE06": 5.7}, "η": {"r²SCAN": 0.46, "LAK": 0.47, "HSE06": 0.47}}, {"nucleus": "⁶⁷Zn of atom 57", "is": "the nearest metal to an H on metal", "neighbours": "O at 1.95, 1.96 and 2.03 Å; H at 1.68 Å; nearest metal Zn at 2.98 Å", "from_the_defect_Å": 1.68, "in_the_perfect_film": "O at 1.93, 1.97, 2.00 and 2.01 Å; nearest metal Zn at 2.77 Å", "moved_from_there_Å": 0.14, "in_the_perfect_film_in_r²SCAN": {"C_Q_MHz": -14.3, "η": 0.12}, "C_Q_MHz": {"r²SCAN": 13.1, "LAK": 13.4, "HSE06": 13.4}, "η": {"r²SCAN": 0.63, "LAK": 0.61, "HSE06": 0.64}}], "other_atoms_within_4_Å": {"columns": "the atom (and its neighbours), its distance from the defect in Å, C_Q in MHz in the perfect film in r²SCAN, the same here in r²SCAN, LAK and HSE06, and η here in r²SCAN", "rows": ["In 11 (5 O and 1 H, was 6 O) 2.21 -184 -298 -295 -316 0.77", "In 3 (4 O, was 5 O) 2.40 -180 -252 -249 -269 0.43", "Zn 70 (4 O) 2.74 -18.9 -25.0 -25.3 -26.2 0.42", "O 85 (In2Zn2) 2.81 -2.86 -3.25 -3.01 -3.41 0.26", "O 91 (In2Zn2) 2.86 2.24 2.42 2.28 2.55 0.10", "O 77 (Zn4) 2.93 1.95 1.71 1.68 1.74 0.37", "O 86 (Zn4) 2.95 -1.75 -1.83 -1.74 -1.87 0.20", "O 112 (InZn3) 2.98 1.94 2.07 2.02 2.15 0.25", "O 141 (In3Zn) 3.03 2.30 2.36 2.19 2.54 0.89", "O 105 (In2Zn) 3.10 4.36 4.75 4.39 5.03 0.45", "Zn 43 (4 O) 3.24 -17.6 -18.4 -18.7 -19.2 0.36", "O 123 (In2Zn2) 3.29 3.75 4.24 4.06 4.42 0.62", "Zn 24 (4 O) 3.56 11.8 13.6 14.0 13.8 0.41", "Zn 39 (4 O) 3.58 16.1 15.4 15.9 15.9 0.27", "O 146 (InZn4) 3.63 2.44 2.79 2.66 2.78 0.97", "In 0 (5 O) 3.65 335 324 320 342 0.65", "In 1 (4 O) 3.69 -209 -216 -215 -227 0.25", "Zn 38 (4 O) 3.71 -26.2 -22.7 -23.0 -23.8 0.23", "Zn 65 (4 O) 3.76 12.3 14.1 14.3 14.3 0.45", "O 99 (Zn4) 3.78 2.63 2.71 2.58 2.82 0.18", "O 143 (In2Zn3) 3.85 1.08 -1.05 -1.01 -1.10 0.85"]}, "run_times": ["r²SCAN ground state, with core levels and field gradients, in VASP, 2 runs (150 atoms): 348 to 380 s each on 16 vCPUs (Intel Xeon).", "LAK ground state, with core levels and field gradients, in VASP (150 atoms): 398 s on 16 vCPUs (Intel Xeon).", "HSE06 ground state, with core levels and field gradients, in VASP (150 atoms): 2,705 s on 16 vCPUs (AMD EPYC)."]}